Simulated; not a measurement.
{"material": "amorphous HfO₂ on InAs", "family": "amorphous insulators on silicon, germanium and other cubic channels", "design": {"channel": "InAs", "host": "Hf", "guest": null, "share": 0.1, "nitrogen": 0}, "what": "one periodic stack of amorphous HfO₂ and InAs(001), with two interfaces", "formula": "Hf50In48As40O112", "method": "A stack is periodic, with two abrupt interfaces on InAs(001), and has no native oxide, interlayer, hydrogen or fixed charge. Both of the channel's faces end in In. The insulator has just enough extra anions to take the electrons of the faces' cut bonds. The insulator was melted and quenched between the faces by the learned potential PET-MAD, with every mass set to 25 u, under restraints that keep the channel whole, its back bonds free of anions, the anions apart and the film unpolarised. Then r²SCAN relaxed it for up to about eight steps at one k-point, with the channel's inner planes held, and lined up the two sides by the potentials at their atoms. The insulator's edges are medians over 6 cells of the glass alone, which PET-MAD quenched and r²SCAN relaxed. They are from PBE0 with 1/ε∞ of exact exchange, in one snapshot of PET-MAD's zero-point and 300 K vibrations. The channel's edges are HSE06's at r²SCAN's lattice, with the valence edge raised as spin–orbit coupling raises r²SCAN's. The code is our DFT code, but for the channel's lattice and spin–orbit shift and the glass's ε∞, which are VASP's.", "check_against_measurements": {"summary": "This method failed its check, against internal photoemission from one group on 12 channels and photoemission from seven groups on silicon. Between channels, a change in the insulator's conduction edge over the channel's valence edge was 0.68 eV off (root mean square), where 0.5 was allowed and predicting no change gives 0.70. A change of insulator was 0.69 eV off for electrons, against 0.64, and 0.87 for holes, against 0.92. Without silica, both were about twice as far off as predicting no change. Against internal photoemission, the conduction edges of insulators other than silica lay 0.5 eV too low on silicon, on average, and 0.5 eV too high on germanium. Barriers for holes were 0.7 eV too high on average, and Al₂O₃'s and HfO₂'s on silicon 0.9 to 2.3 eV too high. Nine of the alloy channels weren't compared, SiGe among them. The channel's gap, which the barrier for electrons subtracts, is unchecked, as are the density, the permittivity and the bonds.", "properties": {}}, "caveats": ["The potential feels no long-range field, and it sets where the ions near the interface end up, and so the interface's dipole. Melting eight pairs again in r²SCAN moved their mean barriers by up to 0.7 eV, and the standard errors leave that out.", "A stack has a gap if r²SCAN gives it over 0.3 eV at its one k-point. The others are averaged in, and the mean is unsound if they are the majority.", "By our own rule, a cell is partly crystallised if its cations' strongest Bragg peak is over half a perfect crystal's. Glassy ones have 0.15 to 0.4 of it, and some lie between.", "The hybrid's gaps of these glasses can miss those of real films by about 2 eV either way. Silica's is 9.9 eV against a measured 8.9 (Afanas'ev and Stesmans, 2000)."], "this_stack": {"electron_barrier_ev": 3.223, "hole_barrier_ev": 2.773, "r2scan_gap_at_one_k_point_ev": 1.376}, "mean_of_all_stacks": {"electron_barrier_ev": 3.348, "hole_barrier_ev": 2.649, "percent_with_a_gap": 100.0}, "partly_crystallised": false, "strongest_bragg_peak_of_the_cations": 0.173, "mean_atom_of_the_channel_faces": {"bonds_to_insulator_anions": 2.438, "bonds_to_insulator_cations": 0.062, "bonds_along_the_face": 0.0, "share_with_under_four_bonds": 0.0}, "largest_force_left_ev_angstrom": 0.058, "quench_ps": 13.8, "structure_from_learned_potential": {"lattice_angstrom": [[12.219, 0.0, 0.0], [0.0, 12.219, 0.0], [0.0, 0.0, 31.413]], "sites_fractional": [["In", 0.9864, 0.0064, 0.4969], ["In", 0.2874, 0.2865, 0.4855], ["In", 0.0003, 0.509, 0.4956], ["In", 0.2292, 0.723, 0.4708], ["In", 0.5277, 0.0346, 0.4823], ["In", 0.7724, 0.2592, 0.4806], ["In", 0.5201, 0.4956, 0.4888], ["In", 0.7327, 0.7334, 0.47], ["As", 0.1289, 0.3849, 0.4433], ["As", 0.3744, 0.13, 0.4391], ["As", 0.1146, 0.8831, 0.4391], ["As", 0.3845, 0.6124, 0.4367], ["As", 0.6336, 0.3756, 0.4364], ["As", 0.8884, 0.1213, 0.4362], ["As", 0.6178, 0.8828, 0.4337], ["As", 0.8851, 0.6192, 0.4358], ["In", 0.0096, 0.2552, 0.3907], ["In", 0.2467, 0.998, 0.3899], ["In", 0.0024, 0.7541, 0.3883], ["In", 0.2492, 0.4982, 0.3884], ["In", 0.5033, 0.2521, 0.3889], ["In", 0.7549, 0.0049, 0.3882], ["In", 0.4958, 0.7482, 0.3877], ["In", 0.7532, 0.5013, 0.3877], ["As", 0.125, 0.125, 0.3404], ["As", 0.375, 0.375, 0.3404], ["As", 0.125, 0.625, 0.3404], ["As", 0.375, 0.875, 0.3404], ["As", 0.625, 0.125, 0.3404], ["As", 0.875, 0.375, 0.3404], ["As", 0.625, 0.625, 0.3404], ["As", 0.875, 0.875, 0.3404], ["In", 0.0, 0.0, 0.2917], ["In", 0.25, 0.25, 0.2917], ["In", 0.0, 0.5, 0.2917], ["In", 0.25, 0.75, 0.2917], ["In", 0.5, 0.0, 0.2917], ["In", 0.75, 0.25, 0.2917], ["In", 0.5, 0.5, 0.2917], ["In", 0.75, 0.75, 0.2917], ["As", 0.125, 0.375, 0.2431], ["As", 0.375, 0.125, 0.2431], ["As", 0.125, 0.875, 0.2431], ["As", 0.375, 0.625, 0.2431], ["As", 0.625, 0.375, 0.2431], ["As", 0.875, 0.125, 0.2431], ["As", 0.625, 0.875, 0.2431], ["As", 0.875, 0.625, 0.2431], ["In", 0.0, 0.25, 0.1945], ["In", 0.25, 0.0, 0.1945], ["In", 0.0, 0.75, 0.1945], ["In", 0.25, 0.5, 0.1945], ["In", 0.5, 0.25, 0.1945], ["In", 0.75, 0.0, 0.1945], ["In", 0.5, 0.75, 0.1945], ["In", 0.75, 0.5, 0.1945], ["As", 0.125, 0.125, 0.1459], ["As", 0.375, 0.375, 0.1459], ["As", 0.125, 0.625, 0.1459], ["As", 0.375, 0.875, 0.1459], ["As", 0.625, 0.125, 0.1459], ["As", 0.875, 0.375, 0.1459], ["As", 0.625, 0.625, 0.1459], ["As", 0.875, 0.875, 0.1459], ["In", 0.9964, 0.0103, 0.0967], ["In", 0.2448, 0.2526, 0.0967], ["In", 0.9957, 0.5003, 0.0988], ["In", 0.2479, 0.7535, 0.098], ["In", 0.5008, 0.002, 0.0985], ["In", 0.7509, 0.2494, 0.096], ["In", 0.497, 0.5041, 0.0972], ["In", 0.742, 0.757, 0.0976], ["As", 0.1135, 0.3784, 0.0487], ["As", 0.3854, 0.1344, 0.0506], ["As", 0.1355, 0.8899, 0.049], ["As", 0.3753, 0.6362, 0.0483], ["As", 0.6225, 0.3821, 0.0464], ["As", 0.8912, 0.1484, 0.0471], ["As", 0.6243, 0.8872, 0.0469], ["As", 0.8648, 0.6239, 0.0517], ["In", 0.9873, 0.3037, 0.983], ["In", 0.2769, 0.0061, 0.0004], ["In", 0.9993, 0.7567, 0.0138], ["In", 0.2557, 0.4954, 0.0063], ["In", 0.4883, 0.2721, 0.9979], ["In", 0.7808, 0.9984, 0.0069], ["In", 0.485, 0.7767, 0.9984], ["In", 0.7119, 0.5411, 0.0012], ["O", 0.9184, 0.4132, 0.6431], ["O", 0.4331, 0.5925, 0.7112], ["O", 0.2312, 0.9774, 0.8799], ["Hf", 0.1619, 0.164, 0.572], ["O", 0.7682, 0.7007, 0.6075], ["Hf", 0.8818, 0.3579, 0.5689], ["O", 0.4065, 0.1132, 0.7647], ["O", 0.5802, 0.6328, 0.6318], ["O", 0.2518, 0.7663, 0.888], ["Hf", 0.0459, 0.5345, 0.9209], ["Hf", 0.9563, 0.9356, 0.6954], ["O", 0.3394, 0.5564, 0.5681], ["O", 0.7378, 0.5348, 0.6637], ["Hf", 0.5545, 0.5527, 0.7519], ["O", 0.8943, 0.6504, 0.6821], ["Hf", 0.1877, 0.5966, 0.8076], ["O", 0.0122, 0.6888, 0.9522], ["O", 0.3704, 0.8898, 0.966], ["O", 0.7829, 0.2342, 0.5527], ["O", 0.9766, 0.0919, 0.8666], ["O", 0.6257, 0.6241, 0.5012], ["O", 0.5636, 0.3135, 0.8522], ["O", 0.9663, 0.7125, 0.5932], ["O", 0.6092, 0.8363, 0.6544], ["O", 0.7938, 0.3904, 0.8272], ["O", 0.1918, 0.1327, 0.8112], ["O", 0.095, 0.1157, 0.5202], ["O", 0.5094, 0.7608, 0.5655], ["O", 0.1386, 0.4308, 0.7997], ["Hf", 0.4731, 0.724, 0.6734], ["Hf", 0.688, 0.9152, 0.8797], ["O", 0.2929, 0.0335, 0.6854], ["O", 0.8878, 0.3804, 0.5065], ["Hf", 0.0967, 0.7506, 0.5578], ["O", 0.7326, 0.762, 0.9082], ["Hf", 0.9525, 0.6359, 0.7437], ["Hf", 0.2397, 0.9304, 0.6355], ["O", 0.2616, 0.773, 0.5337], ["O", 0.5524, 0.9202, 0.7604], ["O", 0.3364, 0.6574, 0.6459], ["O", 0.9448, 0.7924, 0.8643], ["O", 0.3486, 0.3175, 0.8065], ["Hf", 0.8288, 0.1297, 0.9108], ["O", 0.5557, 0.503, 0.5648], ["O", 0.8127, 0.7002, 0.7732], ["Hf", 0.8055, 0.41, 0.7001], ["O", 0.7363, 0.1056, 0.9602], ["O", 0.6916, 0.0834, 0.871], ["O", 0.1086, 0.7395, 0.8162], ["O", 0.9467, 0.5789, 0.8086], ["O", 0.9795, 0.5022, 0.5692], ["O", 0.7837, 0.2837, 0.9042], ["O", 0.6313, 0.0713, 0.7063], ["Hf", 0.6727, 0.804, 0.7652], ["O", 0.3367, 0.563, 0.8339], ["Hf", 0.4597, 0.0246, 0.7129], ["Hf", 0.2533, 0.2889, 0.9347], ["O", 0.0471, 0.9141, 0.9218], ["Hf", 0.5721, 0.2039, 0.6469], ["Hf", 0.3859, 0.3977, 0.5782], ["O", 0.4096, 0.3854, 0.513], ["O", 0.4836, 0.2169, 0.9367], ["O", 0.8444, 0.9973, 0.5416], ["O", 0.2206, 0.2417, 0.7375], ["Hf", 0.3881, 0.2803, 0.7436], ["O", 0.7652, 0.4833, 0.5852], ["O", 0.0548, 0.2876, 0.6952], ["O", 0.0895, 0.971, 0.6612], ["O", 0.64, 0.1901, 0.7879], ["Hf", 0.8882, 0.573, 0.6167], ["O", 0.7895, 0.2838, 0.7414], ["Hf", 0.1555, 0.1318, 0.6981], ["Hf", 0.149, 0.8397, 0.7685], ["O", 0.5975, 0.66, 0.9744], ["O", 0.1118, 0.5885, 0.7484], ["O", 0.86, 0.0615, 0.7862], ["O", 0.7098, 0.5816, 0.8623], ["O", 0.9007, 0.5983, 0.8946], ["O", 0.3435, 0.3599, 0.9816], ["Hf", 0.8954, 0.8044, 0.9266], ["O", 0.8424, 0.0554, 0.6958], ["O", 0.7585, 0.7641, 0.5346], ["Hf", 0.4372, 0.4249, 0.8481], ["O", 0.149, 0.5771, 0.872], ["O", 0.6745, 0.3326, 0.6634], ["O", 0.3918, 0.8489, 0.6241], ["Hf", 0.531, 0.9145, 0.5981], ["O", 0.1253, 0.3803, 0.9474], ["Hf", 0.8337, 0.6792, 0.841], ["Hf", 0.8116, 0.4429, 0.8971], ["O", 0.2374, 0.0231, 0.5874], ["O", 0.4676, 0.5214, 0.9], ["O", 0.7645, 0.8529, 0.7116], ["Hf", 0.7182, 0.9792, 0.6601], ["Hf", 0.7509, 0.1285, 0.7488], ["O", 0.2235, 0.5744, 0.9488], ["Hf", 0.5541, 0.1719, 0.8836], ["Hf", 0.1948, 0.2892, 0.8309], ["Hf", 0.9499, 0.4101, 0.8116], ["O", 0.6928, 0.4993, 0.9374], ["O", 0.0542, 0.0415, 0.7372], ["O", 0.7184, 0.829, 0.8264], ["O", 0.4168, 0.8471, 0.7098], ["Hf", 0.6564, 0.35, 0.7923], ["O", 0.7001, 0.929, 0.5935], ["O", 0.8271, 0.9523, 0.9094], ["O", 0.6629, 0.1281, 0.4977], ["O", 0.2529, 0.3959, 0.6206], ["O", 0.4007, 0.8885, 0.8333], ["O", 0.1914, 0.7833, 0.609], ["O", 0.5142, 0.0323, 0.6435], ["Hf", 0.0891, 0.3513, 0.6372], ["O", 0.1357, 0.4848, 0.6748], ["O", 0.9829, 0.4174, 0.8726], ["O", 0.5426, 0.016, 0.5492], ["O", 0.0157, 0.8049, 0.7314], ["O", 0.2969, 0.4241, 0.7245], ["O", 0.1593, 0.2161, 0.8864], ["O", 0.8749, 0.8596, 0.9873], ["O", 0.2143, 0.1279, 0.9578], ["Hf", 0.012, 0.0916, 0.8038], ["O", 0.4501, 0.7246, 0.9091], ["Hf", 0.6121, 0.4608, 0.6247], ["O", 0.9758, 0.1578, 0.9463], ["Hf", 0.1267, 0.4073, 0.7317], ["O", 0.1582, 0.1934, 0.6379], ["Hf", 0.6033, 0.6247, 0.9106], ["O", 0.5379, 0.7055, 0.7857], ["O", 0.9437, 0.4573, 0.7386], ["Hf", 0.3125, 0.6134, 0.8981], ["O", 0.5542, 0.4904, 0.8109], ["O", 0.1007, 0.6442, 0.5088], ["O", 0.0265, 0.2792, 0.583], ["O", 0.45, 0.4502, 0.6415], ["O", 0.277, 0.265, 0.5528], ["O", 0.7049, 0.1218, 0.6226], ["O", 0.2834, 0.9349, 0.7674], ["O", 0.2761, 0.7217, 0.7722], ["O", 0.0028, 0.872, 0.5416], ["O", 0.0892, 0.9393, 0.8146], ["Hf", 0.3856, 0.8781, 0.8998], ["Hf", 0.3251, 0.0414, 0.817], ["O", 0.9149, 0.4405, 0.953], ["O", 0.8667, 0.8936, 0.641], ["O", 0.5403, 0.9342, 0.9031], ["Hf", 0.7332, 0.7121, 0.6707], ["Hf", 0.1121, 0.846, 0.8689], ["Hf", 0.3463, 0.7109, 0.5823], ["Hf", 0.7127, 0.0833, 0.5569], ["Hf", 0.6377, 0.6564, 0.5642], ["Hf", 0.3119, 0.5044, 0.6684], ["O", 0.5204, 0.3777, 0.747], ["O", 0.2969, 0.3706, 0.8817], ["O", 0.424, 0.1114, 0.8582], ["O", 0.5226, 0.2946, 0.5991], ["Hf", 0.8536, 0.8459, 0.5762], ["O", 0.6204, 0.6875, 0.7159], ["O", 0.453, 0.1986, 0.692], ["O", 0.7051, 0.4795, 0.7459], ["Hf", 0.4136, 0.8132, 0.7762], ["Hf", 0.0955, 0.0777, 0.9132], ["O", 0.0263, 0.2607, 0.8017]]}, "structure_after_r2scan": {"lattice_angstrom": [[12.219, 0.0, 0.0], [0.0, 12.219, 0.0], [0.0, 0.0, 31.413]], "sites_fractional": [["In", 0.9797, 0.9991, 0.4976], ["In", 0.2808, 0.2798, 0.4854], ["In", 0.9934, 0.504, 0.4966], ["In", 0.2254, 0.7178, 0.4717], ["In", 0.5232, 0.0312, 0.4837], ["In", 0.7675, 0.2538, 0.4815], ["In", 0.5155, 0.489, 0.4909], ["In", 0.7286, 0.7297, 0.471], ["As", 0.1246, 0.3822, 0.4437], ["As", 0.3717, 0.1261, 0.4389], ["As", 0.1128, 0.8797, 0.4399], ["As", 0.3827, 0.6095, 0.4378], ["As", 0.6303, 0.3723, 0.437], ["As", 0.8854, 0.1176, 0.4369], ["As", 0.6153, 0.8804, 0.4346], ["As", 0.8818, 0.6172, 0.4364], ["In", 0.0068, 0.2524, 0.3913], ["In", 0.2438, 0.9948, 0.3901], ["In", 0.0002, 0.7518, 0.3888], ["In", 0.2474, 0.4963, 0.3893], ["In", 0.5009, 0.2497, 0.3894], ["In", 0.7521, 0.002, 0.3888], ["In", 0.4932, 0.7457, 0.3884], ["In", 0.7504, 0.499, 0.3885], ["As", 0.125, 0.125, 0.3404], ["As", 0.375, 0.375, 0.3404], ["As", 0.125, 0.625, 0.3404], ["As", 0.375, 0.875, 0.3404], ["As", 0.625, 0.125, 0.3404], ["As", 0.875, 0.375, 0.3404], ["As", 0.625, 0.625, 0.3404], ["As", 0.875, 0.875, 0.3404], ["In", 0.0, 0.0, 0.2917], ["In", 0.25, 0.25, 0.2917], ["In", 0.0, 0.5, 0.2917], ["In", 0.25, 0.75, 0.2917], ["In", 0.5, 0.0, 0.2917], ["In", 0.75, 0.25, 0.2917], ["In", 0.5, 0.5, 0.2917], ["In", 0.75, 0.75, 0.2917], ["As", 0.125, 0.375, 0.2431], ["As", 0.375, 0.125, 0.2431], ["As", 0.125, 0.875, 0.2431], ["As", 0.375, 0.625, 0.2431], ["As", 0.625, 0.375, 0.2431], ["As", 0.875, 0.125, 0.2431], ["As", 0.625, 0.875, 0.2431], ["As", 0.875, 0.625, 0.2431], ["In", 0.0, 0.25, 0.1945], ["In", 0.25, 0.0, 0.1945], ["In", 0.0, 0.75, 0.1945], ["In", 0.25, 0.5, 0.1945], ["In", 0.5, 0.25, 0.1945], ["In", 0.75, 0.0, 0.1945], ["In", 0.5, 0.75, 0.1945], ["In", 0.75, 0.5, 0.1945], ["As", 0.125, 0.125, 0.1459], ["As", 0.375, 0.375, 0.1459], ["As", 0.125, 0.625, 0.1459], ["As", 0.375, 0.875, 0.1459], ["As", 0.625, 0.125, 0.1459], ["As", 0.875, 0.375, 0.1459], ["As", 0.625, 0.625, 0.1459], ["As", 0.875, 0.875, 0.1459], ["In", 0.0006, 0.0049, 0.097], ["In", 0.2472, 0.2502, 0.0968], ["In", 1.0, 0.4968, 0.0989], ["In", 0.2524, 0.7495, 0.0972], ["In", 0.5037, 0.998, 0.097], ["In", 0.7496, 0.2489, 0.096], ["In", 0.502, 0.5011, 0.0957], ["In", 0.7425, 0.7533, 0.0958], ["As", 0.1104, 0.3671, 0.0488], ["As", 0.3878, 0.1345, 0.0503], ["As", 0.1361, 0.8844, 0.0486], ["As", 0.3795, 0.6319, 0.0465], ["As", 0.6255, 0.3768, 0.0446], ["As", 0.8879, 0.1403, 0.0483], ["As", 0.6176, 0.8747, 0.0441], ["As", 0.8655, 0.6147, 0.052], ["In", 0.9675, 0.2877, 0.9862], ["In", 0.2746, 0.0066, 0.0019], ["In", 0.9996, 0.7481, 0.0149], ["In", 0.2562, 0.4861, 0.0095], ["In", 0.4882, 0.2691, 0.9951], ["In", 0.7764, 0.9884, 0.0081], ["In", 0.4861, 0.7601, 0.9898], ["In", 0.741, 0.5107, 0.9948], ["O", 0.9127, 0.4037, 0.642], ["O", 0.4237, 0.5815, 0.7106], ["O", 0.2274, 0.965, 0.8835], ["Hf", 0.1569, 0.1555, 0.5728], ["O", 0.7629, 0.6945, 0.6086], ["Hf", 0.8774, 0.3512, 0.57], ["O", 0.4052, 0.1036, 0.7662], ["O", 0.5745, 0.6228, 0.6322], ["O", 0.2453, 0.7512, 0.8884], ["Hf", 0.0306, 0.5209, 0.9217], ["Hf", 0.9489, 0.9223, 0.6971], ["O", 0.3312, 0.5472, 0.5684], ["O", 0.7332, 0.5257, 0.6637], ["Hf", 0.5453, 0.5432, 0.7509], ["O", 0.8886, 0.6416, 0.6831], ["Hf", 0.1739, 0.5882, 0.8096], ["O", 0.0011, 0.6729, 0.9536], ["O", 0.3602, 0.8909, 0.9666], ["O", 0.779, 0.2273, 0.5545], ["O", 0.9708, 0.077, 0.868], ["O", 0.6223, 0.6185, 0.5015], ["O", 0.5586, 0.3172, 0.8502], ["O", 0.9607, 0.7061, 0.594], ["O", 0.6041, 0.8268, 0.6552], ["O", 0.7867, 0.3823, 0.8249], ["O", 0.1921, 0.1206, 0.8141], ["O", 0.0898, 0.1056, 0.5217], ["O", 0.5048, 0.752, 0.5665], ["O", 0.1304, 0.4199, 0.8009], ["Hf", 0.466, 0.7157, 0.6738], ["Hf", 0.6791, 0.8952, 0.8812], ["O", 0.2865, 0.0228, 0.6865], ["O", 0.8823, 0.3735, 0.5071], ["Hf", 0.0901, 0.7431, 0.5582], ["O", 0.7346, 0.7416, 0.9065], ["Hf", 0.9452, 0.6263, 0.7451], ["Hf", 0.2334, 0.9196, 0.6363], ["O", 0.2568, 0.7664, 0.5342], ["O", 0.5453, 0.9088, 0.7619], ["O", 0.3306, 0.6475, 0.6457], ["O", 0.9409, 0.7737, 0.8673], ["O", 0.3412, 0.3073, 0.8073], ["Hf", 0.823, 0.1124, 0.9103], ["O", 0.5493, 0.4942, 0.5641], ["O", 0.8048, 0.6844, 0.775], ["Hf", 0.797, 0.4007, 0.7007], ["O", 0.7381, 0.0978, 0.9618], ["O", 0.6838, 0.059, 0.872], ["O", 0.0992, 0.7325, 0.8166], ["O", 0.9451, 0.5676, 0.8108], ["O", 0.971, 0.4982, 0.5683], ["O", 0.7551, 0.2593, 0.8975], ["O", 0.6252, 0.0603, 0.709], ["Hf", 0.6651, 0.7917, 0.7662], ["O", 0.3221, 0.5542, 0.8357], ["Hf", 0.4535, 0.0134, 0.7142], ["Hf", 0.2302, 0.2868, 0.9363], ["O", 0.04, 0.9016, 0.9235], ["Hf", 0.5642, 0.1959, 0.6473], ["Hf", 0.3777, 0.3874, 0.5781], ["O", 0.4021, 0.3785, 0.5128], ["O", 0.5062, 0.2119, 0.9355], ["O", 0.8386, 0.9907, 0.5425], ["O", 0.2149, 0.2264, 0.7385], ["Hf", 0.3805, 0.267, 0.7443], ["O", 0.7574, 0.4797, 0.5851], ["O", 0.0481, 0.2789, 0.6971], ["O", 0.0836, 0.9565, 0.663], ["O", 0.6384, 0.1796, 0.7933], ["Hf", 0.882, 0.5668, 0.6173], ["O", 0.776, 0.2718, 0.7403], ["Hf", 0.149, 0.1184, 0.6992], ["Hf", 0.1424, 0.8365, 0.77], ["O", 0.6117, 0.6437, 0.974], ["O", 0.1045, 0.5753, 0.7493], ["O", 0.8571, 0.0546, 0.7879], ["O", 0.6995, 0.5627, 0.8622], ["O", 0.8856, 0.5752, 0.8961], ["O", 0.3368, 0.3492, 0.9796], ["Hf", 0.8886, 0.7942, 0.929], ["O", 0.8365, 0.0431, 0.6987], ["O", 0.7538, 0.7569, 0.5357], ["Hf", 0.4249, 0.4182, 0.8475], ["O", 0.1327, 0.5666, 0.8745], ["O", 0.6657, 0.3249, 0.6632], ["O", 0.3867, 0.8394, 0.6253], ["Hf", 0.5259, 0.9056, 0.5989], ["O", 0.0975, 0.3701, 0.9484], ["Hf", 0.8245, 0.6656, 0.8436], ["Hf", 0.7925, 0.4221, 0.8932], ["O", 0.2323, 0.0143, 0.589], ["O", 0.4563, 0.5115, 0.9], ["O", 0.7595, 0.8406, 0.7132], ["Hf", 0.7115, 0.9711, 0.6618], ["Hf", 0.7435, 0.1176, 0.7515], ["O", 0.2113, 0.5554, 0.9512], ["Hf", 0.5684, 0.1752, 0.8811], ["Hf", 0.1882, 0.2775, 0.832], ["Hf", 0.945, 0.3993, 0.8124], ["O", 0.673, 0.4707, 0.9348], ["O", 0.0523, 0.024, 0.7399], ["O", 0.7123, 0.8143, 0.8271], ["O", 0.4091, 0.8356, 0.7113], ["Hf", 0.6459, 0.3414, 0.7915], ["O", 0.6945, 0.9224, 0.5946], ["O", 0.8174, 0.9378, 0.9119], ["O", 0.6581, 0.1242, 0.4993], ["O", 0.2457, 0.3829, 0.6209], ["O", 0.3972, 0.8775, 0.8361], ["O", 0.1863, 0.7737, 0.6091], ["O", 0.5109, 0.0217, 0.6451], ["Hf", 0.0824, 0.34, 0.6386], ["O", 0.1293, 0.4753, 0.6751], ["O", 0.965, 0.3976, 0.8747], ["O", 0.5377, 0.0094, 0.5504], ["O", 0.0089, 0.7933, 0.7337], ["O", 0.2904, 0.4105, 0.7238], ["O", 0.1506, 0.2049, 0.8875], ["O", 0.8727, 0.8491, 0.9898], ["O", 0.2025, 0.1253, 0.9601], ["Hf", 0.0091, 0.0806, 0.8056], ["O", 0.4294, 0.7053, 0.9229], ["Hf", 0.6061, 0.4527, 0.6243], ["O", 0.967, 0.1467, 0.946], ["Hf", 0.1215, 0.3995, 0.7324], ["O", 0.1453, 0.1798, 0.639], ["Hf", 0.5967, 0.6049, 0.9125], ["O", 0.5299, 0.6955, 0.7859], ["O", 0.9331, 0.4474, 0.7395], ["Hf", 0.3007, 0.5969, 0.9015], ["O", 0.537, 0.4861, 0.8092], ["O", 0.0955, 0.639, 0.5084], ["O", 0.0238, 0.2744, 0.5826], ["O", 0.4432, 0.441, 0.6406], ["O", 0.2724, 0.2547, 0.5525], ["O", 0.6987, 0.114, 0.6244], ["O", 0.281, 0.9273, 0.7703], ["O", 0.2656, 0.7142, 0.7738], ["O", 0.9967, 0.8647, 0.5421], ["O", 0.0842, 0.9298, 0.8179], ["Hf", 0.3731, 0.8628, 0.9029], ["Hf", 0.3297, 0.0337, 0.8203], ["O", 0.8814, 0.4229, 0.958], ["O", 0.8605, 0.8863, 0.6422], ["O", 0.5363, 0.8883, 0.9077], ["Hf", 0.7267, 0.7023, 0.6717], ["Hf", 0.1049, 0.8323, 0.8705], ["Hf", 0.3408, 0.7018, 0.5825], ["Hf", 0.7075, 0.0769, 0.5584], ["Hf", 0.6344, 0.648, 0.5646], ["Hf", 0.3055, 0.4946, 0.6682], ["O", 0.5139, 0.3638, 0.7471], ["O", 0.283, 0.3642, 0.8831], ["O", 0.4342, 0.1033, 0.8594], ["O", 0.5143, 0.283, 0.5989], ["Hf", 0.8482, 0.8395, 0.5776], ["O", 0.6121, 0.6774, 0.7161], ["O", 0.4463, 0.1875, 0.6926], ["O", 0.6957, 0.47, 0.7451], ["Hf", 0.4046, 0.8027, 0.7782], ["Hf", 0.0902, 0.0657, 0.9151], ["O", 0.0221, 0.2485, 0.8035]]}, "definitions": "The barrier for holes is the channel's valence edge less the insulator's, and that for electrons is the insulator's conduction edge less the channel's. By our own rule, the glass's valence edge passes over one filled level for every 20 anions, which in oxides usually puts it 0.2 to 0.7 eV under the highest, and with nitrogen can put it further. Its conduction edge passes over up to as many empty levels that are spread over fewer than ten atoms.", "run_times": ["r²SCAN and HSE06 on the channel's crystal in our DFT code (8 atoms): 52 s on 16 vCPUs (AMD EPYC).", "melt, quench and vibrations of the glass with PET-MAD, 6 runs (99 atoms): 858 to 1,550 s each on 4 vCPUs (AMD EPYC, Intel Xeon).", "r²SCAN relaxation of the glass in our DFT code, 6 runs (99 atoms): 121 to 575 s each on 16 vCPUs (AMD EPYC, Intel Xeon).", "levels of the glass in our DFT code, once with HSE06 and twice with dielectric-dependent PBE0, 6 runs (99 atoms): 457 to 883 s each on 16 vCPUs (AMD EPYC, Intel Xeon).", "melt and quench of the insulator on the channel with PET-MAD, 10 runs (250 atoms): 777 to 1,558 s each on 16 vCPUs (AMD EPYC, Intel Xeon).", "r²SCAN relaxation of the stack in our DFT code, 10 runs (250 atoms): 407 to 1,021 s each on 16 vCPUs (AMD EPYC, Intel Xeon)."]}